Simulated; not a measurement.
{"formula": "La2AsSe", "space_group": "R-3m", "property": "orbital make-up of the electronic states", "method": {"name": "r²SCAN+rVV10, with Löwdin's projections of the states", "program": "our DFT code", "known_error": "In our tests on 61 crystals, our DFT code and VASP agreed within 0.05 eV on a centre and 1 point on a share nine times in ten, but another choice of orbitals often changes a share by 10 to 60% of itself, and typically moves a centre by 0.1 eV, or by 0.3 for an early metal's d and 0.7 for a metal's p."}, "notes": ["Our DFT code projects the states on free atoms' orbitals, made orthogonal by Löwdin's method, and our own script averages over energy, so counts and shares are approximate.", "A shell's centre is the mean energy of the middle 80% of its filled states, over all its element's atoms, and its marks are the means around their 10% and 90% points. Its count includes its share of the bonds, so a formally empty shell has one too.", "Energies are from the Fermi level, and states are counted down to −12 eV, or −17 for La 5d, As 4s, As 4p and Se 4p. A shell may have gaps between its marks, so its centre is a mean and needn't be a level. Weight in a distant band can pull a mark far out, and the centre too.", "Densities of states are of both spins, and are converged to about 5%, except beside narrow peaks and in dips. Those at the Fermi level are averaged over about 0.1 eV, so beside a steep edge they take in its tail.", "The rest of the states lies in shells that aren't named, such as most elements' outer s, or in no orbital, as between the atoms. Most metals' empty p shells aren't projected on, so their neighbours' counts and shares take in part of that weight.", "The d shell of La is wide enough to take in part of the neighbours' states, so its weight in the filled states and at the Fermi level can be too high.", "The f shell of La is empty in the free atom, so its count is mixed in from other states, and its weight in the filled states and at the Fermi level depends much on the projection.", "These states are calculated without spin–orbit coupling, which would split Se 4p."], "structure": {"cell": {"a": 4.333, "c": 21.245}, "sites": [["La", "6c", 0, 0, 0.2528], ["As", "3a", 0, 0, 0], ["Se", "3b", 0, 0, 0.5]], "relaxed_in": "r²SCAN+rVV10", "starting_structure": "a calculated one from the Alexandria database"}, "values": {"filled_shells": {"La 5d": {"electrons_per_atom": 2.0, "centre_eV": null, "lower_mark_eV": null, "upper_mark_eV": -0.4}, "La 4f": {"electrons_per_atom": 0.2, "centre_eV": -2.35, "lower_mark_eV": -4.8, "upper_mark_eV": -0.2}, "As 4s": {"electrons_per_atom": 1.5, "centre_eV": -10.59, "lower_mark_eV": -10.7, "upper_mark_eV": -10.5}, "As 4p": {"electrons_per_atom": 3.7, "centre_eV": -2.61, "lower_mark_eV": -3.4, "upper_mark_eV": -2.2}, "Se 4p": {"electrons_per_atom": 4.5, "centre_eV": -4.25, "lower_mark_eV": -4.8, "upper_mark_eV": -3.2}}, "states_at_the_fermi_level_per_eV_per_atom": 0.39, "mean_states_per_eV_per_atom_in_ranges_from_the_fermi_level": {"−1.5 to 0 eV": 0.17, "−0.3 to 0 eV": 0.35, "0 to 0.3 eV": 0.43, "0 to 1.5 eV": 0.8}, "shares_at_the_fermi_level_percent": {"La 5d": 75, "La 4f": 13, "As 4p": 4, "Se 4p": 4, "the rest": 4}, "states_at_the_fermi_level_per_eV_per_atom_of_its_element": {"La 5d": 0.58, "La 4f": 0.1, "As 4s": 0.001, "As 4p": 0.066, "Se 4p": 0.058}}, "ground_state": {"method": "r²SCAN+rVV10", "program": "our DFT code", "energy_above_hull_meV_per_atom": 0, "magnetic_order": "none"}, "notes_on_the_results": {"notes": ["Part of La 5d lies far down, among the s bands, which pull its lower mark down to −8.7 eV, and can pull its centre too, which comes out at −3.15 eV, so neither is given as a value.", "Within 1.5 eV of the Fermi level the density of states, per eV and atom and averaged over about 0.1 eV, is highest (2.13) at the upper end of that range. Unaveraged, it is under 0.002, as in a gap or a very light band, from about −1.83 to −1.33 eV."]}, "run_times": {"this_property": ["Our DFT code, r²SCAN+rVV10 single point with density of states (4 atoms, 10×10×10 k-mesh, 18×18×18 k-mesh for the density of states): 18 s on 16 vCPUs (AMD EPYC)."]}}